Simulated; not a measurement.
{"formula": "Eu3Fe5O12", "space_group": "Ia-3d", "property": "formation and cohesive energy", "units": {"formation energy": "eV per atom", "cohesive energy": "eV per atom"}, "notes": ["The measured volume is a single paper's, mostly at room temperature, and other papers' can differ from it by 1 or 2%.", "These energies are for 0 K, without zero-point motion, and without spin–orbit coupling unless their method names it.", "The starting structure is a measured one from the Crystallography Open Database, with 80 atoms in the primitive cell.", "The ground states with a U are in r²SCAN+U (U = 2.5 eV on Fe) and PBE+U (U = 3.5 eV on Fe).", "Each ground state has the lowest of a few collinear magnetic orders, which needn't be the real crystal's.", "A method without structure_from relaxed the crystal itself. Its time sums all of its runs on this crystal, with any search of magnetic orders. A method with structure_from starts from that ground state, whose runs its time leaves out, and so does one with relaxed_again_from, which then relaxes the crystal by its own method. Runs on elements and free atoms, which many crystals share, are mostly left out too. Machines differ, so like runs' times can differ severalfold. K-points are counted before symmetry."], "notes_on_several_methods": [{"methods": ["LDA", "BLYP", "PBE", "PBEsol", "revPBE", "RPBE", "PBE+D3", "revPBE+D3"], "note": "The ground state's runs didn't search the filling of the open d or f shell, so a state of lower energy, perhaps with a gap, may have been missed."}], "calculated": {"the local density approximation": [{"method": "LDA", "program": "our DFT code", "notes": ["Its PAW files were made for PBE, and in tests two programs' LDA formation energies typically differed by 0.01 eV per atom, and by 0.02 in oxides."], "values": {"formation energy": -2.204}, "volume_above_measured_percent": -8.7, "magnetic_order": "ferrimagnetic", "vCPU_hours": 117, "longest_run": "Our DFT code, LDA single point (80 atoms, 3×3×3 k-mesh, spin-polarised, light settings): 29 min on 32 vCPUs (AMD EPYC)"}], "GGAs": [{"method": "BLYP", "program": "our DFT code", "values": {"formation energy": -2.084}, "volume_above_measured_percent": 5.1, "magnetic_order": "ferrimagnetic, undecided", "vCPU_hours": 98, "longest_run": "Our DFT code, BLYP single point (80 atoms, 3×3×3 k-mesh, spin-polarised, light settings): 32 min on 32 vCPUs (AMD EPYC)"}, {"method": "PBE", "program": "our DFT code", "values": {"formation energy": -1.949}, "volume_above_measured_percent": 0.9, "magnetic_order": "ferrimagnetic, undecided", "vCPU_hours": 97, "longest_run": "Our DFT code, PBE single point (80 atoms, 3×3×3 k-mesh, spin-polarised, light settings): 49 min on 32 vCPUs (AMD EPYC)"}, {"method": "PBEsol", "program": "our DFT code", "values": {"formation energy": -2.004}, "volume_above_measured_percent": -4.1, "magnetic_order": "ferrimagnetic", "vCPU_hours": 51, "longest_run": "Our DFT code, PBEsol relaxation (80 atoms, 4×4×4 k-mesh, spin-polarised, 8 steps): 19 min on 16 vCPUs (AMD EPYC)", "notes_on_the_results": {"notes": ["Its formation energy is from bcc Eu (space group Im-3m, antiferromagnetic in PBEsol), hcp Fe (space group P6_3/mmc, antiferromagnetic in PBEsol, unlike the real metal; PBEsol puts this form 37 meV per atom lower than bcc Fe) and O₂ molecules."]}}, {"method": "revPBE", "program": "our DFT code", "values": {"formation energy": -1.814}, "volume_above_measured_percent": 4.2, "magnetic_order": "ferrimagnetic, undecided", "vCPU_hours": 161, "longest_run": "Our DFT code, revPBE single point (80 atoms, 3×3×3 k-mesh, spin-polarised, light settings): 2.3 h on 32 vCPUs (AMD EPYC)"}, {"method": "RPBE", "program": "our DFT code", "values": {"formation energy": -1.807}, "volume_above_measured_percent": 5.3, "magnetic_order": "ferrimagnetic, undecided", "vCPU_hours": 32, "longest_run": "Our DFT code, RPBE single point (80 atoms, 3×3×3 k-mesh, spin-polarised, light settings): 3.9 min on 16 vCPUs (Intel Xeon)"}], "GGAs with dispersion forces": [{"method": "PBE+D3", "program": "our DFT code", "values": {"formation energy": -2.0}, "volume_above_measured_percent": -1.0, "magnetic_order": "ferrimagnetic", "vCPU_hours": 108, "longest_run": "Our DFT code, PBE+D3 single point (80 atoms, 3×3×3 k-mesh, spin-polarised, light settings): 80 min on 32 vCPUs (AMD EPYC)"}, {"method": "revPBE+D3", "program": "our DFT code", "values": {"formation energy": -1.916}, "volume_above_measured_percent": -0.2, "magnetic_order": "ferrimagnetic, undecided", "vCPU_hours": 76, "longest_run": "Our DFT code, revPBE+D3 single point (80 atoms, 3×3×3 k-mesh, spin-polarised, light settings): 24 min on 32 vCPUs (AMD EPYC)"}], "meta-GGAs": [{"method": "r²SCAN", "program": "our DFT code", "values": {"formation energy": -2.301, "cohesive energy": 5.5}, "volume_above_measured_percent": -0.4, "magnetic_order": "ferrimagnetic", "vCPU_hours": 37, "longest_run": "Our DFT code, r²SCAN relaxation (80 atoms, 3×3×3 k-mesh, spin-polarised, 6 steps): 2.9 min on 16 vCPUs (AMD EPYC)"}, {"method": "r²SCAN+D3", "program": "our DFT code", "values": {"formation energy": -2.329}, "volume_above_measured_percent": -1.2, "magnetic_order": "ferrimagnetic", "vCPU_hours": 37, "longest_run": "Our DFT code, r²SCAN+D3 single point (80 atoms, 3×3×3 k-mesh, spin-polarised, light settings): 5.1 min on 16 vCPUs (Intel Xeon)"}, {"method": "r²SCAN+D4", "program": "our DFT code", "values": {"formation energy": -2.35}, "volume_above_measured_percent": -1.2, "magnetic_order": "ferrimagnetic", "vCPU_hours": 37, "longest_run": "Our DFT code, r²SCAN+D4 single point (80 atoms, 3×3×3 k-mesh, spin-polarised, light settings): 4.3 min on 16 vCPUs (Intel Xeon)"}, {"method": "r²SCAN+rVV10", "program": "our DFT code", "values": {"formation energy": -2.357, "cohesive energy": 5.66}, "volume_above_measured_percent": -1.5, "magnetic_order": "ferrimagnetic", "vCPU_hours": 36, "longest_run": "Our DFT code, r²SCAN+rVV10 single point (80 atoms, 3×3×3 k-mesh, spin-polarised, light settings): 3.4 min on 16 vCPUs (AMD EPYC)"}], "functionals with a Hubbard U": [{"method": "PBE+U", "program": "our DFT code", "is_fitted_to_such_measurements": true, "notes": ["The reference energies of O₂, F₂, Cl₂ and each metal with a U, and most values of U, were fitted to measured formation enthalpies, which may have included this crystal's."], "values": {"formation energy": -2.289}, "volume_above_measured_percent": 3.3, "magnetic_order": "ferrimagnetic", "vCPU_hours": 34, "longest_run": "Our DFT code, PBE+U search for the lowest filling of the orbitals (80 atoms, 2×2×2 k-mesh, spin-polarised, light settings): 10 min on 4 vCPUs (Intel Xeon)"}, {"method": "r²SCAN+U", "program": "our DFT code", "is_fitted_to_such_measurements": true, "notes": ["The reference energies of O₂, F₂, Cl₂ and each metal with a U, and most values of U, were fitted to measured formation enthalpies, which may have included this crystal's."], "values": {"formation energy": -2.333}, "volume_above_measured_percent": 0.5, "magnetic_order": "ferrimagnetic", "vCPU_hours": 41, "longest_run": "Our DFT code, r²SCAN+U single point (80 atoms, 3×3×3 k-mesh, spin-polarised, light settings): 6.1 min on 16 vCPUs (Intel Xeon)"}], "hybrid functionals": [{"method": "B3LYP", "program": "our DFT code", "values": {"formation energy": -2.375}, "volume_above_measured_percent": 2.3, "magnetic_order": "ferrimagnetic, undecided", "vCPU_hours": 73, "longest_run": "Our DFT code, PBEsol+U search for the lowest filling of the orbitals (80 atoms, 2×2×2 k-mesh, spin-polarised, light settings): 29 min on 4 vCPUs (Intel Xeon)", "notes_on_the_results": {"notes": ["Its formation energy is from distorted bcc Eu (space group Cmme, antiferromagnetic in the lowest state that our search found in B3LYP), ferromagnetic bcc Fe (space group Im-3m) and O₂ molecules."]}}, {"method": "HSE06", "program": "our DFT code", "values": {"formation energy": -2.28}, "volume_above_measured_percent": -0.3, "magnetic_order": "ferrimagnetic, undecided", "vCPU_hours": 106, "longest_run": "Our DFT code, HSE06 single point (80 atoms, 2×2×2 k-mesh, spin-polarised): 47 min on 32 vCPUs (Intel Xeon)", "notes_on_the_results": {"notes": ["Its formation energy is from distorted bcc Eu (space group Cmme, antiferromagnetic in the lowest state that our search found in HSE06), ferromagnetic bcc Fe (space group Im-3m) and O₂ molecules."]}}, {"method": "HSE06+D3", "program": "our DFT code", "values": {"formation energy": -2.343}, "volume_above_measured_percent": -2.3, "magnetic_order": "ferrimagnetic, undecided", "vCPU_hours": 103, "longest_run": "Our DFT code, HSE06+D3 single point (80 atoms, 2×2×2 k-mesh, spin-polarised): 40 min on 32 vCPUs (Intel Xeon)", "notes_on_the_results": {"notes": ["Its formation energy is from distorted bcc Eu (space group Cmme, antiferromagnetic in the lowest state that our search found in HSE06+D3), ferromagnetic bcc Fe (space group Im-3m) and O₂ molecules."]}}, {"method": "HSEsol", "program": "our DFT code", "values": {"formation energy": -2.349}, "volume_above_measured_percent": -3.0, "magnetic_order": "ferrimagnetic, undecided", "vCPU_hours": 196, "longest_run": "Our DFT code, HSEsol relaxation (80 atoms, 2×2×2 k-mesh, spin-polarised, 5 steps): 1.8 h on 32 vCPUs (Intel Xeon)", "notes_on_the_results": {"notes": ["Its formation energy is from distorted bcc Eu (space group Cmme, antiferromagnetic in the lowest state that our search found in HSEsol), ferromagnetic bcc Fe (space group Im-3m) and O₂ molecules."]}}, {"method": "PBE0", "program": "our DFT code", "values": {"formation energy": -2.295}, "volume_above_measured_percent": -0.4, "magnetic_order": "ferrimagnetic, undecided", "vCPU_hours": 70, "longest_run": "Our DFT code, PBEsol+U search for the lowest filling of the orbitals (80 atoms, 2×2×2 k-mesh, spin-polarised, light settings): 29 min on 4 vCPUs (Intel Xeon)", "notes_on_the_results": {"notes": ["Its formation energy is from distorted bcc Eu (space group Cmme, antiferromagnetic in the lowest state that our search found in PBE0), ferromagnetic bcc Fe (space group Im-3m) and O₂ molecules."]}}, {"method": "r²SCAN0", "program": "our DFT code", "values": {"formation energy": -2.547}, "volume_above_measured_percent": -1.2, "magnetic_order": "ferrimagnetic, undecided", "vCPU_hours": 74, "longest_run": "Our DFT code, PBEsol+U search for the lowest filling of the orbitals (80 atoms, 2×2×2 k-mesh, spin-polarised, light settings): 29 min on 4 vCPUs (Intel Xeon)", "notes_on_the_results": {"notes": ["Its formation energy is from distorted bcc Eu (space group Cmme, antiferromagnetic in the lowest state that our search found in r²SCAN0), ferromagnetic bcc Fe (space group Im-3m) and O₂ molecules."]}}, {"method": "r²SCANh", "program": "our DFT code", "values": {"formation energy": -2.395}, "volume_above_measured_percent": -0.8, "magnetic_order": "ferrimagnetic, undecided", "vCPU_hours": 66, "longest_run": "Our DFT code, PBEsol+U search for the lowest filling of the orbitals (80 atoms, 2×2×2 k-mesh, spin-polarised, light settings): 29 min on 4 vCPUs (Intel Xeon)", "notes_on_the_results": {"notes": ["Its formation energy is from distorted bcc Eu (space group Cmme, antiferromagnetic in the lowest state that our search found in r²SCANh), ferromagnetic bcc Fe (space group Im-3m) and O₂ molecules."]}}]}, "without_a_value": [{"methods": ["AM05 in VASP", "BEEF-vdW in VASP", "vdW-DF2 in VASP", "rev-vdW-DF2 in VASP", "optB88-vdW in VASP", "vdW-DF-cx in VASP", "vdW-DF3-opt2 in VASP", "rVV10 in VASP", "LAK in VASP", "r²SCAN in VASP"], "why": "It gave no result. It was stopped before it finished."}, {"methods": ["optB86b-vdW in VASP"]}, {"methods": ["SCAN in VASP"], "why": "Our set-up doesn't run it."}, {"methods": ["revTPSS in VASP"], "why": "Our set-up doesn't run it."}, {"methods": ["MS2 in VASP"], "why": "Our set-up doesn't run it."}, {"methods": ["OFR2 in VASP"], "why": "Our set-up doesn't run it."}]}